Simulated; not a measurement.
{"formula": "YVSeS3", "space_group": "P-1", "property": "effective masses", "method": {"name": "r²SCAN+rVV10 without spin–orbit coupling or phonons, as the bare bands' conductivity masses, averaged over each edge's carriers at 300 K", "program": "The DFT code and BoltzTraP2 26.3.1", "known_error": "In our tests against HSE06 with spin–orbit coupling, r²SCAN's mean masses were 8% off for the electrons of 12 semiconductors and 13% off for the holes of nine, which were mostly too light."}, "notes": ["A carrier's mass is the harmonic mean over directions.", "The distance to the next band is the least at one k-point, among the states within 0.1 eV of the edge.", "Coordinates of k are in the reciprocal axes of the conventional cell.", "The remaining notes are on the crystal's structure and ground state.", "The gap in r²SCAN+rVV10 is typically 20 to 30% too narrow, by our tests."], "structure": {"cell": {"a": 6.538, "b": 6.71, "c": 6.998, "alpha": 86.5, "beta": 91.49, "gamma": 80.67}, "sites": [["Y", "2i", 0.2044, 0.2006, 0.0601], ["V", "2i", 0.2901, 0.7622, 0.8039], ["Se", "2i", 0.4466, 0.2572, 0.3941], ["S", "2i", 0.0664, 0.0321, 0.7396], ["S", "2i", 0.1043, 0.5243, 0.7812], ["S", "2i", 0.4058, 0.7822, 0.0906]], "relaxed_in": "r²SCAN+rVV10", "starting_structure": "a calculated one from the Open Quantum Materials Database"}, "values": {"electron_mass_mₑ": 2.4, "electron_masses_by_direction_mₑ": {"along b": 1.2, "at 2° from the normal to the bc plane": 2.6, "normal to the ab plane": 39}, "electron_mass_within_layers_mₑ": 1.6, "electron_density_of_states_mass_mₑ": 3.8, "effective_density_of_conduction_states_at_300_K_per_cm3": 1.8e+20, "conduction_bottom_at": "Γ", "distance_to_the_next_conduction_band_eV": 0.26, "hole_mass_mₑ": 1.9, "hole_masses_by_direction_mₑ": {"at 12° from b": 0.98, "at 16° from [10−1]": 2.8, "at 17° from [101]": 5.2}, "hole_mass_within_layers_mₑ": 1.6, "hole_density_of_states_mass_mₑ": 3.4, "effective_density_of_valence_states_at_300_K_per_cm3": 1.6e+20, "valence_top_at": "near k = (0.37, 0.04, 0.28)", "distance_to_the_next_valence_band_eV": 0.26}, "ground_state": {"method": "r²SCAN+rVV10", "program": "dft", "energy_above_hull_meV_per_atom": 132, "magnetic_order": "none"}, "run_times": {"this_property": ["r²SCAN+rVV10 single point with band energies, 5 runs (12 atoms, 36 k-points): from 13 s (bands at 92 k-points) to 21 s (bands at 320 k-points) on 16 vCPUs (AMD EPYC), summing to 81 s.", "r²SCAN+rVV10 single point with band energies (12 atoms, 36 k-points, bands at 1 k-point): 9 s on 4 vCPUs (AMD EPYC).", "BoltzTraP2, band interpolation and Boltzmann transport (12 atoms, 6 bands, 601 irreducible k-points): 7 s on 4 vCPUs (Intel Xeon).", "Together these used 23 vCPU-minutes."]}}